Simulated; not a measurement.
{"formula": "CePdAs", "space_group": "P6_3/mmc", "property": "surface energy and work function", "of": {"face": "(1 0 -1 2)", "termination": "PdAs, with 2 Ce at 0.45 Å beneath it as cut"}, "method": {"name": "r²SCAN on a slab", "program": "dft"}, "notes": ["The cut breaks 12.5 Ce–As (3.20 Å), 12.5 Ce–Pd (3.20 Å), 4.2 Ce–Ce (3.93 Å) and 4.2 Pd–As (2.53 Å) bonds per nm², for the two new faces together.", "The slab is bare and stoichiometric. A learned potential (PET-OMat) chose its cut and starting positions, from which r²SCAN relaxed it.", "The remaining notes are on the crystal's structure and ground state.", "r²SCAN leaves the 4f electron of trivalent Ce at the Fermi level, which can make an insulator a metal. A partly filled 4f shell has several states in r²SCAN, and a calculation can end in one that is up to 0.1 eV per atom above the lowest.", "r²SCAN can give a metal moments that are too large, or that the real one lacks, and can choose the wrong order."], "caution": "Some of these results are doubtful; see the notes after them.", "values": {"surface_energy_J_per_m2": null, "work_function_eV": null}, "structure": {"cell": {"a": 4.382, "c": 7.859}, "sites": [["Ce", "2a", 0, 0, 0], ["Pd", "2c", "1/3", "2/3", 0.25], ["As", "2d", "1/3", "2/3", 0.75]], "relaxed_in": "r²SCAN", "starting_structure": "a calculated one from the Materials Project", "slab": {"atoms": 24, "thickness_A": 10.9, "surface_cell": {"a": 4.38, "b": 10.93, "gamma": 90.0}}}, "ground_state": {"method": "r²SCAN", "program": "dft", "energy_above_hull_meV_per_atom": 0, "magnetic_order": "ferromagnetic", "kind_of_order_is_decided_in_this_method": false}, "notes_on_the_results": {"notes": ["The slab, or the cell that it's set against, may not have kept the crystal's state of spins and orbitals. So its figures are unreliable, and none is given as a value.", "The remaining notes are on the crystal's structure and ground state.", "Learned potentials relaxed some other structures of this formula and put them higher, and DFT didn't calculate them, so one may still be lower.", "The magnetic order is undecided, since the lowest states are too close to rank with confidence.", "The ground state's bands, in r²SCAN, touch or overlap only slightly, and that functional can close a real gap."], "on_the_method": {"known_error": "None applies, since it gives no value."}}, "run_times": {"this_property": ["The learned potential PET-OMat, first guess at the structure, which DFT may not use (6 atoms): 11 s on 4 vCPUs (Intel Xeon).", "The learned potential PET-OMat, screening and relaxations of candidate slabs, 3 runs (at most 96 atoms): from 25 s (1 face) to 3.5 min (13 faces) on 16 vCPUs, summing to 5.0 min.", "r²SCAN relaxation in a fixed cell, 3 runs (spin-polarised, cell with vacuum): from 9.1 min (18 atoms, 45 k-points, 5 steps) to 47 min (18 atoms, 45 k-points, 12 steps) on 16 vCPUs (AMD EPYC), summing to 75 min.", "r²SCAN relaxation in a fixed cell (24 atoms, 45 k-points, spin-polarised, cell with vacuum, 6 steps): 46 min on 32 vCPUs (AMD EPYC).", "r²SCAN single point, with its SCF unconverged, 2 runs (24 atoms, spin-polarised, cell with vacuum): 13 min (65 k-points) and 20 min (104 k-points) on 16 vCPUs (AMD EPYC).", "r²SCAN single point, 2 runs (24 atoms, spin-polarised, cell with vacuum): 16 min (65 k-points) and 77 min (104 k-points) on 32 vCPUs.", "r²SCAN single point, 4 runs (spin-polarised): from 4.0 min (6 atoms, 1,560 k-points) to 14 min (18 atoms, 91 k-points, cell with vacuum) on 16 vCPUs (AMD EPYC), summing to 30 min.", "r²SCAN single point (6 atoms, 1,638 k-points, spin-polarised): 13 min on 4 vCPUs (AMD EPYC).", "r²SCAN relaxation in a fixed cell, with its SCF unconverged (24 atoms, 45 k-points, spin-polarised, cell with vacuum): 8.4 min on 16 vCPUs (AMD EPYC).", "Together these used 115 vCPU-hours.", "These runs were for 4 cuts of its faces together."]}}